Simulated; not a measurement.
{"what": "The passage of one Al atom through monolayer 1H-WS₂ with two neighbouring S vacancies in the upper face.", "series": ["Metals through monolayer 1H-WS₂ with two neighbouring S vacancies in the upper face (the metal changes)", "Al through openings in monolayer 1H-WS₂ (the opening changes)"], "method": "Plane-wave PAW DFT in our DFT code, with a smooth cutoff about 330 eV, Gaussian smearing of 0.01 eV, a dipole correction and a search for lower electronic states at each minimum and top. Structures, and every value that names no other method, are from r²SCAN+rVV10 on Γ alone, at its own lattice constant. The values of HSE06+rVV10, rev-vdW-DF2, RPBE are single points at those structures, and not their own minima or saddles. HSE06's rVV10 has our DFT code's own fitted damping. RPBE has no dispersion. Each value under energies includes the change that r²SCAN+rVV10 gave on a Γ-centred 3×3 k-mesh. The periodic cell is neutral, with one guest, and the sheet free-standing, with no substrate, metal film or field. Energies are static, with no zero-point or thermal terms, and with collinear spin and no spin–orbit coupling.", "search": "The learned potential PET-MAD-S 1.6 proposed the structures: it dropped the atom on up to ten spots of each face (or of one, where they're alike) and put it at 16 random places in the sheet, all within 2.3 Å of the defect's middle, and relaxed 14 ways through, of which 1 had its minima relaxed in DFT. The minima and tops given here were then relaxed in r²SCAN+rVV10, with every atom free and the cell fixed, the tops by a climbing elastic band. The atom was also dropped into the widest channel in r²SCAN+rVV10 itself. The path is the lowest over all those hops, which may be joined through copies by symmetry. Hops that looked far lower than the highest weren't climbed. No path was tried on which the atom stays behind in place of one of the sheet's, so a lower route may exist. The landings and the path were chosen on the coarser k-mesh. In choosing the deepest minimum, one more within 0.15 eV of the lowest was also compared on the finer one.", "lab_check": "The barriers are unchecked, as we found no measured one for a metal's passage through a known opening. Against related measurements, mostly on supported sheets or bulk crystals, r²SCAN+rVV10 missed two of our marks. Taking a top under the free atom's energy plus 0.3 eV as passable, it gave 4 of 5 reported outcomes (3 of them inferred with DFT's help), but not the only one that was blocked, Au at bilayer silica. For K on graphene it gave a binding 46% (0.46 eV) stronger, and a height just over 7% lower, than those on graphite, against marks of 25% and 7%. It met our marks on 6 bond lengths in graphene's holes (1.2% off on average; 4 are EXAFS fits of N-doped carbon powders) and on adatoms' sites and magnetism (5 of 6 right, but not Co's site).", "known_errors": "The search can miss a lower path or minimum. A second one, with other random starts and twice the effort, moved 5 of 58 random cases' barriers by over 0.1 eV: one down by 0.4 eV (53%), and four up by 8 to 14%. Another learned potential led DFT to a barrier over 0.1 eV lower in 2 of 27 (by 4 to 5%), and to such a deeper minimum in 1 of 28 (by 7% of its binding). Cells about twice as large moved 10 barriers by 0.05 eV on average (1.5% of their mean, but 45% of the smallest), and their binding energies by up to 7%, though the cases that depend most on the k-mesh weren't among them. In 4 cases VASP, on the same structures, differed by up to 0.02 eV in the barrier (at most 8%) and up to 0.13 eV in the binding energy (29% of that one).", "definitions": "A minimum counts if the guest has pulled none of the sheet's atoms from its place and lies within 3.1 Å of the defect's axis, or else only where no other was found. A landing is the lowest such one that an atom dropped from that side relaxed into, which can lie within the sheet, or at which the proposed paths stopped at over 2.1 Å from the middle on that side, if the way from there has the same top. A barrier is the path's top over that landing, so it leaves out the energy to get away again afterwards. The binding energy is the free atom's and the empty sheet's, less that of the deepest minimum that counts, which needn't lie on the path. A height is over the sheet's middle plane, as that lies about the atom. The solid metal is fcc Al.", "empty_sheet": {"cell": "W27S52", "unstrained_lattice_constant_A": 3.17, "faces_are_alike": false, "widest_straight_channel_radius_to_the_nuclei_A": 1.66, "cell_moment_muB": {"r²SCAN+rVV10": 0.0, "HSE06+rVV10": 0.0, "rev-vdW-DF2": 0.0, "RPBE": 0.0}, "highest_filled_and_lowest_empty_level_from_the_upper_vacuum_eV": {"r²SCAN+rVV10": [-5.89, -4.6], "HSE06+rVV10": [-6.15, -4.44]}, "about": "This is the lowest form that was found from starts near the plain cut. One whose atoms have hopped to other sites could be lower.", "largest_move_as_the_opening_relaxed_A": 0.27}, "free_atom_moment_muB": {"r²SCAN+rVV10": 1.0, "HSE06+rVV10": 1.0, "rev-vdW-DF2": 1.0, "RPBE": 1.0}, "outcome": "In r²SCAN+rVV10 the cell's moment is 3 μB at the upper landing and 1 at the top, so the barrier assumes that the spin changes freely on the way.", "energies": {"barrier_from_above_eV": {"r²SCAN+rVV10": 3.25, "HSE06+rVV10": 3.32, "rev-vdW-DF2": 3.22, "RPBE": 3.36}, "barrier_from_below_eV": {"r²SCAN+rVV10": 2.68, "HSE06+rVV10": 2.66, "rev-vdW-DF2": 2.99, "RPBE": 3.14}, "binding_energy_eV": {"r²SCAN+rVV10": 2.64, "HSE06+rVV10": 2.83, "rev-vdW-DF2": 2.25, "RPBE": 1.78}, "top_over_the_free_atom_eV": {"r²SCAN+rVV10": 0.62, "HSE06+rVV10": 0.49, "rev-vdW-DF2": 0.97, "RPBE": 1.58}, "deepest_minimum_over_the_solid_metal_eV": {"r²SCAN+rVV10": 1.1}, "top_over_the_solid_metal_eV": {"r²SCAN+rVV10": 4.35}, "deepest_minimum_over_an_adatom_on_the_perfect_sheet_eV": {"r²SCAN+rVV10": -1.55, "HSE06+rVV10": -1.67, "rev-vdW-DF2": -1.21, "RPBE": -1.27}, "top_over_an_adatom_on_the_perfect_sheet_eV": {"r²SCAN+rVV10": 1.7, "HSE06+rVV10": 1.65, "rev-vdW-DF2": 2.01, "RPBE": 2.09}}, "agreement": {"barrier_from_above": "The 4 functionals span 0.14 eV (4% of r²SCAN+rVV10's value), and agree on the sign.", "binding_energy": "The 4 functionals span 1.05 eV (40% of r²SCAN+rVV10's value), and agree on the sign.", "top_over_the_free_atom": "The 4 functionals span 1.09 eV (176% of r²SCAN+rVV10's value), and agree on the sign."}, "rates": {"about": "log₁₀ of the passages a second of an atom at the upper landing, by Arrhenius's law with an assumed, and not calculated, attempt frequency of 10¹³ per second. It leaves out getting away on the far side, and the atom's leaving by easier ways.", "at_100_C": {"r²SCAN+rVV10": -30.9, "HSE06+rVV10": -31.8, "rev-vdW-DF2": -30.5, "RPBE": -32.4, "spread_in_decades": 1.9}, "at_400_C": {"r²SCAN+rVV10": -11.3, "HSE06+rVV10": -11.9, "rev-vdW-DF2": -11.1, "RPBE": -12.2, "spread_in_decades": 1.0}}, "landing_from_above": {"height_A": 2.02, "nearest_neighbours_A": {"W": [2.71, 2.72, 2.79]}, "guest_hirshfeld_moment_muB": 0.9, "guest_bader_charge_e": 0.91, "largest_move_of_a_sheet_atom_A": 0.11, "cell_moment_muB": {"r²SCAN+rVV10": 3.0, "HSE06+rVV10": 3.0, "rev-vdW-DF2": 3.0, "RPBE": 3.0}, "highest_filled_and_lowest_empty_level_from_the_upper_vacuum_eV": {"r²SCAN+rVV10": [-5.49, -4.84], "HSE06+rVV10": [-5.78, -4.69]}}, "landing_from_below": {"height_A": -3.34, "nearest_neighbours_A": {"S": [2.55, 2.55, 2.61], "W": [3.3]}, "guest_hirshfeld_moment_muB": 0.0, "guest_bader_charge_e": 0.99, "largest_move_of_a_sheet_atom_A": 0.09, "cell_moment_muB": {"r²SCAN+rVV10": 1.0, "HSE06+rVV10": 1.0, "rev-vdW-DF2": 1.0, "RPBE": 1.0}, "highest_filled_and_lowest_empty_level_from_the_upper_vacuum_eV": {"r²SCAN+rVV10": [-5.03, -4.66], "HSE06+rVV10": [-5.27, -4.51]}}, "top_of_the_path": {"height_A": -0.05, "nearest_neighbours_A": {"S": [2.24, 2.39], "W": [2.4, 2.42, 2.69, 2.76]}, "guest_hirshfeld_moment_muB": 0.03, "guest_bader_charge_e": 1.89, "sheet_bonds_opened": ["S–W from 2.37 to 4.13 Å"], "sheet_bonds_made": ["S–W from 3.99 to 2.61 Å"], "largest_move_of_a_sheet_atom_A": 1.48, "cell_moment_muB": {"r²SCAN+rVV10": 1.0, "HSE06+rVV10": 1.0, "rev-vdW-DF2": 1.0, "RPBE": 1.0}, "highest_filled_and_lowest_empty_level_from_the_upper_vacuum_eV": {"r²SCAN+rVV10": [-5.13, -4.67], "HSE06+rVV10": [-5.4, -4.56]}, "energy_of_bending_the_sheet_alone_eV": 5.7}, "path": {"about": "From above to below, in r²SCAN+rVV10, without the finer mesh. Energies count from the landing from above, and the images' include the smearing's entropy.", "steps": [{"minimum_eV": 0.0, "height_A": 2.02, "nearest_neighbours_A": {"W": [2.71, 2.72, 2.79]}}, {"hop": "climbed", "top_eV": 0.09, "images_height_A": [2.02, 2.03, 2.04, 2.05, 2.05], "images_eV": [0.0, 0.02, 0.09, 0.06, 0.05], "images_cell_moment_muB": [3.0, 3.0, 3.0, 1.0, 1.0]}, {"minimum_eV": 0.05, "height_A": 2.05, "nearest_neighbours_A": {"S": [2.53], "W": [2.59, 2.74]}}, {"hop": "climbed", "top_eV": 3.21, "images_height_A": [2.05, 1.98, 1.6, 1.35, 1.1, 0.45, -0.05, -0.39, -0.75], "images_eV": [0.05, 0.11, 0.38, 1.89, 2.98, 3.01, 3.21, 2.52, 2.2], "images_cell_moment_muB": [1.0, 1.0, 1.0, 1.0, 1.0, 1.0, 1.0, 1.0, 1.0]}, {"minimum_eV": 2.2, "height_A": -0.75, "nearest_neighbours_A": {"S": [2.17, 2.22], "W": [2.48, 2.69, 2.82]}}, {"hop": "climbed", "top_eV": 2.69, "images_height_A": [-0.75, -1.26, -1.67, -2.06, -2.56, -2.98, -3.34], "images_eV": [2.2, 2.25, 2.36, 2.69, 2.32, 1.21, 0.58], "images_cell_moment_muB": [1.0, 1.0, 1.0, 1.0, 1.0, 1.0, 1.0]}, {"minimum_eV": 0.58, "height_A": -3.34, "nearest_neighbours_A": {"S": [2.55, 2.55, 2.61], "W": [3.3]}}], "crosses_this_far_from_the_axis_A": 1.4}, "structures": {"about": "Cartesian positions in Å, from r²SCAN+rVV10, of the guest and of 24 of the sheet's atoms about its way.", "cell": [[14.265, 8.236, 0.0], [-14.265, 8.236, 0.0], [0.0, 0.0, 17.0]], "empty": ["W 3.93 -3.19 -0.03", "W 2.26 -0.50 -0.12", "S 3.82 -1.36 1.51", "S 3.96 -1.36 -1.60", "S -3.84 1.38 1.53", "S -3.96 1.39 -1.59", "W -0.72 -0.42 -0.20", "S 0.77 -1.39 -1.75", "W -2.30 2.25 -0.09", "S -0.82 1.36 -1.75", "W 0.70 2.21 -0.12", "S 2.15 1.24 1.50", "S 2.37 1.37 -1.62", "S 0.73 3.99 1.51", "S 0.80 4.10 -1.60", "W -2.32 -3.15 -0.02", "S -0.73 -4.01 1.53", "S -0.77 -4.12 -1.59", "W 0.80 -3.12 -0.10", "S 2.33 -4.03 1.52", "S 2.36 -4.13 -1.60", "W -3.89 -0.43 -0.02", "S -2.17 -1.25 1.49", "S -2.35 -1.36 -1.65"], "landing_from_above": ["Al 0.67 -1.24 1.92", "W 3.94 -3.19 -0.01", "W 2.33 -0.45 -0.09", "S 3.87 -1.36 1.54", "S 3.97 -1.37 -1.59", "S -3.85 1.38 1.52", "S -3.97 1.39 -1.60", "W -0.80 -0.37 -0.18", "S 0.77 -1.37 -1.66", "W -2.31 2.25 -0.11", "S -0.80 1.40 -1.76", "W 0.71 2.22 -0.11", "S 2.23 1.32 1.53", "S 2.37 1.40 -1.61", "S 0.73 4.01 1.52", "S 0.81 4.10 -1.59", "W -2.34 -3.16 -0.01", "S -0.76 -4.06 1.56", "S -0.80 -4.13 -1.58", "W 0.79 -3.19 -0.07", "S 2.35 -4.07 1.55", "S 2.39 -4.14 -1.59", "W -3.91 -0.44 -0.03", "S -2.25 -1.27 1.52", "S -2.39 -1.38 -1.65"], "landing_from_below": ["Al -0.79 -0.46 -3.51", "W 3.92 -3.18 -0.03", "W 2.30 -0.43 -0.16", "S 3.81 -1.34 1.50", "S 3.98 -1.36 -1.61", "S -3.85 1.36 1.54", "S -3.98 1.40 -1.60", "W -0.77 -0.44 -0.21", "S 0.81 -1.38 -1.76", "W -2.33 2.22 -0.10", "S -0.80 1.40 -1.76", "W 0.78 2.20 -0.16", "S 2.20 1.27 1.50", "S 2.43 1.40 -1.67", "S 0.75 3.97 1.49", "S 0.81 4.12 -1.61", "W -2.33 -3.17 -0.03", "S -0.74 -4.01 1.54", "S -0.78 -4.14 -1.59", "W 0.76 -3.12 -0.10", "S 2.31 -4.02 1.52", "S 2.36 -4.13 -1.59", "W -3.91 -0.43 -0.03", "S -2.19 -1.26 1.49", "S -2.40 -1.38 -1.67"], "top_of_the_path": ["Al -0.25 -1.37 -0.03", "W 3.97 -3.26 -0.05", "W 2.33 -0.61 -0.13", "S 3.84 -1.44 1.52", "S 3.99 -1.40 -1.60", "S -3.70 1.41 1.55", "S -4.05 1.35 -1.64", "W -1.39 0.65 0.59", "S 1.00 -1.65 -1.87", "W -2.51 2.64 -0.28", "S -0.91 1.50 -1.58", "W 0.68 2.32 -0.06", "S 2.18 1.22 1.48", "S 2.31 1.32 -1.58", "S 0.69 4.08 1.52", "S 0.81 4.14 -1.62", "W -2.26 -3.26 0.03", "S -0.64 -4.18 1.52", "S -0.80 -4.24 -1.63", "W 0.95 -3.46 -0.18", "S 2.43 -4.18 1.52", "S 2.53 -4.31 -1.69", "W -3.97 -0.48 0.06", "S -2.31 -1.40 1.69", "S -2.23 -1.23 -1.36"]}, "run_times": ["relaxation with r²SCAN+rVV10 in our DFT code (3 atoms): 5 s on 8 vCPUs (AMD EPYC).", "starting structures, relaxed by the learned potential PET-MAD-S 1.6 (79 atoms): 59 s on 4 vCPUs (AMD EPYC).", "r²SCAN+rVV10 relaxations in our DFT code, with searches for lower electronic states, 28 runs (79 to 80 atoms): 67 to 550 s each on 16 vCPUs (AMD EPYC, Intel Xeon).", "a search for resting places and paths, by the learned potential PET-MAD-S 1.6 (80 atoms): 1,214 s on 8 vCPUs (AMD EPYC).", "r²SCAN+rVV10 climbing elastic band in our DFT code, with a search for lower electronic states at its top, 3 runs (80 atoms): 582 to 897 s each on 16 vCPUs (AMD EPYC).", "single points in our DFT code, with searches for lower electronic states, by r²SCAN+rVV10, rev-vdW-DF2, RPBE, 6 runs (1 to 80 atoms): 78 to 968 s each on 16 vCPUs (AMD EPYC, Intel Xeon 6975P-C).", "HSE06+rVV10 single point in our DFT code, started from r²SCAN+rVV10's, with searches for lower electronic states, 5 runs (1 to 80 atoms): 23 to 37 s each on one H200.", "single points in our DFT code, with searches for lower electronic states, by r²SCAN+rVV10 (79 atoms): 171 s on 16 vCPUs (AMD EPYC).", "r²SCAN+rVV10 relaxation of the solid metal in our DFT code (1 atoms): 9 s on 8 vCPUs (AMD EPYC)."]}